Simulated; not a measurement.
{"formula": "PbInBr2F", "space_group": "Pmmn", "property": "effective masses", "method": {"name": "r²SCAN+rVV10 without spin–orbit coupling or phonons, as the bare bands' conductivity masses, averaged over each edge's carriers at 300 K", "program": "The DFT code and BoltzTraP2 26.3.1", "known_error": "Without spin–orbit coupling, masses in compounds of Tl, Pb, Bi, Po or At can be far off, and in our tests on two lead chalcogenides were about four times the measured ones or more."}, "notes": ["The layers lie in the ab plane.", "A carrier's mass is the harmonic mean over directions.", "The distance to the next band is the least at one k-point, among the states within 0.1 eV of the edge.", "Spin–orbit coupling on its heavy atoms can change the masses markedly.", "Spin–orbit coupling splits a degenerate valence top, and can make the holes' density-of-states mass lighter.", "Coordinates of k are in the reciprocal axes of the conventional cell.", "The remaining notes are on the crystal's structure and ground state.", "Without spin–orbit coupling, the gap in r²SCAN+rVV10 of a halide of Tl or Pb is typically about 10% too narrow.", "With spin–orbit coupling a gap in r²SCAN+rVV10 is usually too narrow, so it needn't be nearer the real one than the gap without."], "values": {"electron_mass_mₑ": 0.47, "electron_masses_by_direction_mₑ": {"along a": 0.4, "along b": 0.49, "along c": 0.54}, "electron_mass_within_layers_mₑ": 0.44, "electron_density_of_states_mass_mₑ": 0.6, "effective_density_of_conduction_states_at_300_K_per_cm3": 1.2e+19, "conduction_bottom_at": "Γ", "distance_to_the_next_conduction_band_eV": 0.0, "hole_mass_mₑ": 0.74, "hole_masses_by_direction_mₑ": {"along a": 0.51, "along b": 0.58, "along c": 2.6}, "hole_mass_within_layers_mₑ": 0.54, "hole_density_of_states_mass_mₑ": 1.3, "effective_density_of_valence_states_at_300_K_per_cm3": 3.8e+19, "valence_top_at": "zone-boundary point k = (0.5, 0, 0.5)", "distance_to_the_next_valence_band_eV": 0.0}, "structure": {"origin_choice": 2, "cell": {"a": 4.434, "b": 8.024, "c": 8.063}, "sites": [["Pb", "2a", 0.25, 0.25, 0.126], ["In", "2b", 0.25, 0.75, 0.4504], ["Br", "4e", 0.25, 0.502, 0.7914], ["F", "2a", 0.25, 0.25, 0.4059]], "relaxed_in": "r²SCAN+rVV10", "starting_structure": "a calculated one from the Alexandria database"}, "ground_state": {"method": "r²SCAN+rVV10", "program": "dft", "energy_above_hull_meV_per_atom": 80, "magnetic_order": "none"}, "notes_on_the_results": {"notes": ["Two bands meet at the valence top, to within 5 meV.", "The remaining notes are on the crystal's structure and ground state.", "The crystal's relaxation began in space group P2_1/m with 10 atoms in the primitive cell, and ended within 0.03 Å of the higher symmetry of space group Pmmn."]}, "run_times": {"this_property": ["r²SCAN+rVV10 single point with band energies, 6 runs (10 atoms, 36 k-points): from 9 s (bands at 59 k-points) to 24 s (bands at 253 k-points) on 16 vCPUs, summing to 86 s.", "BoltzTraP2, band interpolation and Boltzmann transport (10 atoms, 5 bands, 732 irreducible k-points): 34 s on 4 vCPUs (AMD EPYC).", "Together these used 25 vCPU-minutes."]}}